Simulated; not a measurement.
{"formula": "Na8Ga2O7", "space_group": "P2_1/c", "property": "relaxed structure and formation energy", "method": {"name": "r²SCAN", "program": "dft", "known_error": "On oxides and halides in our tests, it missed measured formation enthalpies by 0.07 eV per atom and volumes by 1% on average. Its competing phases and elements may have used any of our builds. Put on one zero, their energies agreed within 0.13 meV per atom in nine of ten, but about one magnetic run in fifty ended in another state."}, "notes": ["A learned potential took the relaxation's first steps, and DFT finished it. No distortion of lower symmetry was looked for, except any that an order of spins or orbitals brings, so the crystal may be unstable against one.", "The hull is built from a list of measured and predicted phases of these elements, in the same method. Most of those were relaxed by a learned potential and then loosely by DFT, which in a few left the potential's cell as it was.", "A label such as Na1 counts that element's sites, in the structure's order.", "The formation energy is relative to bcc Na, α-Ga and O₂ molecules.", "Our list of phases has no other structure of this formula, so none was compared.", "The gap in r²SCAN is typically 20 to 30% too narrow, by our tests."], "values": {"formation_energy_eV_per_atom": -1.763, "energy_above_hull_meV_per_atom": 0, "cohesive_energy_eV_per_atom": 3.77, "band_gap_eV": 2.99, "gap_is_direct": false, "least_direct_gap_eV": 3.01, "density_g_per_cm3": 3.24, "volume_Å3_per_atom": 13.13, "magnetic_order": "none", "dimensions_of_bonding": 3, "is_polar": false, "nearest_neighbours_Å": {"Ga–O": 1.84, "Na–O": 2.2}, "neighbours": {"Na1": "5 O (4 at 2.25 to 2.42 and 1 at 3.05 Å), 4 Na at 2.68 to 3.09 Å and 1 Ga at 2.85 Å", "Na2": "4 O at 2.20 to 2.49 Å [NaO₄, with angles of 79 to 146°]", "Na3 and Na5": "4 O at 2.24 to 2.43 Å [NaO₄, with angles of 78 to 151°]", "Na4 and Na8": "5 O at 2.28 to 2.69 Å", "Na6": "5 O (4 at 2.23 to 2.41 and 1 at 3.02 Å) and 5 Na at 2.71 to 3.00 Å [1 more O at 3.59 Å]", "Na7": "6 O at 2.41 to 2.58 Å [NaO₆ octahedron, angles 73 to 111°]", "Ga1 and Ga2": "4 O at 1.84 to 1.92 Å [GaO₄ tetrahedron, angles 101 to 116°]", "O1": "1 Ga at 1.88 Å and 6 Na (5 at 2.35 to 2.43 and 1 at 3.05 Å)", "O2 and O4": "1 Ga at 1.85 to 1.87 Å and 6 Na at 2.20 to 2.69 Å", "O3, O5 and O6": "1 Ga at 1.84 to 1.85 Å and 5 Na at 2.23 to 2.58 Å", "O7": "2 Ga at 1.90 and 1.92 Å (119° apart) and 5 Na (4 at 2.34 to 2.67 and 1 at 3.02 Å)"}, "shortest_distances_of_other_pairs_Å": {"Na–Ga": 2.83, "Ga–Ga": 3.29}, "lowest_mixture_of_other_formulas": [{"formula": "Na5GaO4", "space_group": "Pbca", "share_of_atoms": 0.588, "formation_energy_eV_per_atom": -1.703, "structure_is_from": "the Materials Project"}, {"formula": "Na3GaO3", "space_group": "P-1", "share_of_atoms": 0.412, "formation_energy_eV_per_atom": -1.812, "structure_is_from": "OQMD"}], "energy_above_that_mixture_meV_per_atom": -14}, "measured": ["Measured at an unlisted temperature: a = 8.650 Å, b = 10.985 Å, c = 10.043 Å and β = 107.60° (Fink and Hoppe, Zeitschrift für anorganische und allgemeine Chemie 422, 1, 1976; COD 1523619). The relaxed volume is 1.9% smaller. In the measured cell, the relaxed fractional coordinates put every atom within 0.06 Å of its measured place.", "Measured: volume 13.38 Å³/atom (diffraction)."], "structure": {"cell": {"a": 8.611, "b": 10.914, "c": 9.969, "beta": 107.69}, "sites": [["Na", "4e", -0.0002, 0.2321, 0.1277], ["Na", "4e", 0.0687, 0.0281, 0.6434], ["Na", "4e", 0.1596, 0.5039, 0.4828], ["Na", "4e", 0.2132, 0.2502, 0.9294], ["Na", "4e", 0.2435, 0.5539, 0.7904], ["Na", "4e", 0.3824, 0.026, 0.5781], ["Na", "4e", 0.3946, 0.7402, 0.4679], ["Na", "4e", 0.4139, 0.0381, 0.8566], ["Ga", "4e", 0.1927, 0.7158, 0.154], ["Ga", "4e", 0.4068, 0.2026, 0.226], ["O", "4e", 0.0446, 0.6526, 0.6073], ["O", "4e", 0.1729, 0.616, 0.9976], ["O", "4e", 0.1784, 0.6184, 0.3013], ["O", "4e", 0.2503, 0.1757, 0.6834], ["O", "4e", 0.3979, 0.1115, 0.379], ["O", "4e", 0.394, 0.1106, 0.0675], ["O", "4e", 0.3971, 0.7021, 0.7175]], "relaxed_in": "r²SCAN", "before_relaxation": {"source": "a measured one from the Crystallography Open Database", "space_group": "P2_1/c", "cell": {"a": 8.65, "b": 10.985, "c": 10.043, "beta": 107.6}, "sites": [["Na", "4e", 0.0012, 0.2327, 0.1293], ["Na", "4e", 0.0686, 0.0311, 0.6444], ["Na", "4e", 0.1584, 0.5041, 0.4808], ["Na", "4e", 0.2147, 0.2493, 0.9298], ["Na", "4e", 0.2471, 0.5547, 0.7882], ["Na", "4e", 0.3802, 0.0254, 0.5764], ["Na", "4e", 0.3923, 0.7401, 0.4672], ["Na", "4e", 0.4154, 0.0394, 0.8571], ["Ga", "4e", 0.1913, 0.7146, 0.1541], ["Ga", "4e", 0.4083, 0.202, 0.2266], ["O", "4e", 0.0489, 0.6536, 0.61], ["O", "4e", 0.1707, 0.6186, 0.9977], ["O", "4e", 0.1724, 0.6168, 0.2982], ["O", "4e", 0.2568, 0.1754, 0.6856], ["O", "4e", 0.3923, 0.1105, 0.3772], ["O", "4e", 0.3939, 0.1094, 0.0696], ["O", "4e", 0.3963, 0.706, 0.7175]]}}, "notes_on_the_results": {"notes": ["Through its 4 to 6 O, each Na shares edges with 4 to 8 Na and 0 to 4 Ga, and corners with 6 to 12 Na (Na–O–Na 77 to 165°) and 0 to 4 Ga. Through its 4 O, Ga1 shares edges with 6 Na, and corners with 10 Na and 1 Ga (Ga–O–Ga 119°). Through its 4 O, Ga2 shares edges with 6 Na, and corners with 9 Na and 1 Ga (Ga–O–Ga 119°).", "The relaxed crystal is itself among the listed phases, one from the Materials Project, and the Materials Project or the COD lists a sample in its space group.", "No moments survive from a start with parallel spins.", "The band gap is indirect, from a point near k = (0.5, 0.35, 0) to Γ. The least direct gap lies at Γ. Here k is in the reciprocal axes of the conventional cell."]}, "run_times": {"relaxation_and_ground_state": ["The learned potential PET-MAD, first guess at the structure, which DFT may not use (68 atoms): 14 s on 4 vCPUs (AMD EPYC).", "r²SCAN single point, 2 runs (68 atoms): 22 s (12 k-points, spin-polarised) and 62 s (48 k-points) on 16 vCPUs.", "r²SCAN relaxation (68 atoms, 12 k-points, 4 steps): 16 s on 16 vCPUs (AMD EPYC).", "r²SCAN single point with band energies, 3 runs (68 atoms, 12 k-points): from 9 s (bands at 10 k-points) to 31 s (bands at 56 k-points) on 16 vCPUs (AMD EPYC), summing to 70 s.", "Together these used 46 vCPU-minutes."]}}